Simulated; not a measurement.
{"material": "amorphous SiO₂/largely crystalline HfO₂ with an oxide layer of 50% B and 50% Ba, at 10.9×10¹⁴ cations/cm²", "family": "thinner and thicker dipole layers between amorphous silica and largely crystalline hafnia", "design": {"dopant": "B", "codopant": "Ba", "share": 50, "cations": 12}, "added_cations_1e14_per_cm2": {"B": 5.44, "Ba": 5.44}, "method": "Learned potentials made this structure. NEP89 quenched the two films, and PET-MAD relaxed them, and then, with every mass set to 25 u, melted the middle of the stack at 5000 K, held it at 3200 K for 4.5 ps, cooled it to 1400 K in 9 ps and then to 100 K, and relaxed it. r²SCAN at 500 eV (PAW, Γ point, dipole correction) then relaxed it for up to 12 steps, towards 0.12 eV/Å. Atoms tagged 0 stayed where the potentials put them, and those tagged 2 moved as one body. The undoped stacks' and crystalline oxides' values were calculated beforehand in the DFT code, with the same PAW files. A threshold shift is the vacuum step of a blank, which is the same stack with a layer of HfO₂, less this stack's. The blank's layer has as many cations as this one. What HSE06 adds to the blank is taken from a blank with eight. No cell was tested for whether bonds still join the silica to the hafnia.", "check_against_measurements": "At this dose the method failed its check. With La, Al and Y, mean shifts from the blank were 0.37 V off, where predicting no shift gives 0.29, though the three came out in the measured order. From the stack with no layer, which wasn't the check's zero, they were 0.20 V off. The measured values were interpolated or scaled from other doses, and the other elements and quantities are unchecked at this one. No measured shift was compared for B. No measured shift was compared for Ba.", "limits": "There is no silicon channel, gate metal or fixed charge, and the layer was put at the interface by hand. The potentials have no explicit long-range electrostatics. PET-MAD's energies favour large dipoles more than r²SCAN's do, so it probably exaggerates differences between layers. The slab's free faces can set its gap. The melt's height is fixed by an assumed volume for each oxide, which the added thickness mostly repeats.", "note": "This is one small glass. Its step scatters from glass to glass by 0.6 to 1.2 V, depending on the layer, so only the mean of many is a prediction. A state's shares are as the DFT code divides it among the atoms, and another division would give other shares.", "zero_of_the_shifts": "The blank only adds HfO₂ to HfO₂, which should shift nothing, yet its vacuum step lies 0.41 ± 0.05 V from that of the stack with no layer, for an unknown cause. So the zero of these shifts is unsure by about that much, and those from the blank were mostly more negative than the measured ones.", "threshold_shift_of_all_cells_V": {"mean": -1.171, "standard_error": 0.091, "cells": 126, "mean_from_the_stack_with_no_layer": -0.758}, "r2SCAN": {"vacuum_step_hafnia_less_silica_eV": 0.128, "slab_gap_eV": 4.135, "highest_filled_state_shares": {"O": 0.93, "Si": 0.01, "Hf": 0.01, "B": 0.02, "Ba": 0.04}, "lowest_empty_state_shares": {"O": 0.72, "Si": 0.26, "Hf": 0.0, "B": 0.0, "Ba": 0.01}, "threshold_shift_V": -2.215, "largest_force_left_eV_per_angstrom": 0.081, "dopants": {"B": {"effective_coordination_number": 2.94, "oxygen_bond_angstrom": 1.376, "share_of_its_oxygens_on_Si": 0.18, "share_of_its_oxygens_on_Hf": 0.53}, "Ba": {"effective_coordination_number": 5.25, "oxygen_bond_angstrom": 2.687, "share_of_its_oxygens_on_Si": 0.33, "share_of_its_oxygens_on_Hf": 0.46}}, "Si_O_Si_bridges": 45, "oxygens_on_one_Si": 6, "O_O_bonds": 0}, "structure_from_the_learned_potentials": {"cell_angstrom": [10.5, 10.5, 31.0], "elements": "O O Si O Si O O O O O Si Si O O O O O O O Si O O Si O O O O O Si O O O O Si O Si O Si O O Si O O O Si O O O Si O Si Si Si Si Si O O O O O O O O O Si Si Si Si O Si O Si O O O Hf O O O O O O O Hf Hf O O O O O Hf Hf O O O O O O Hf Hf O O Hf O Hf O O Hf Hf O Hf Hf O O Hf O Hf O O Hf O O O O O O Hf O Hf O O Hf O O O Hf O Hf Hf O O Hf Hf O B Ba O Ba O O O Ba O B O O O B Ba O Ba B O O B O O O O Ba B", "tags": "111011001000011111000100110010101011101010011011010000000011000001111111212212121112222111212211112111111221122112221222212122221122111211222112111111111111111111111111111", "positions_angstrom": [[0.406, 1.939, 12.562], [10.218, 4.631, 9.771], [1.308, 0.677, 9.555], [2.556, 7.418, 8.968], [9.388, 1.377, 12.552], [9.22, 8.352, 19.489], [2.048, 0.667, 8.141], [3.734, 3.728, 6.208], [1.319, 9.63, 10.078], [0.396, 8.59, 7.924], [4.088, 7.032, 8.618], [5.14, 9.681, 7.089], [4.251, 5.845, 7.53], [2.444, 3.578, 12.234], [9.425, 10.279, 12.708], [2.831, 1.318, 13.36], [0.217, 7.292, 10.154], [0.731, 5.591, 11.964], [7.866, 5.01, 7.818], [4.957, 4.532, 6.892], [5.914, 10.472, 8.29], [8.286, 10.444, 9.454], [1.022, 4.642, 8.781], [4.654, 8.32, 7.828], [4.402, 10.387, 14.998], [6.342, 9.086, 10.506], [7.579, 8.41, 8.119], [7.849, 2.363, 8.558], [7.758, 3.373, 13.922], [9.134, 9.117, 6.047], [8.738, 2.023, 13.907], [1.551, 3.405, 7.869], [7.101, 4.226, 10.18], [1.189, 8.236, 9.272], [4.733, 10.39, 12.329], [10.118, 5.941, 10.773], [5.149, 7.877, 12.417], [7.139, 3.821, 8.638], [3.401, 5.934, 12.051], [9.204, 5.132, 5.676], [2.196, 4.99, 11.497], [6.347, 9.361, 6.013], [3.873, 10.435, 6.416], [2.227, 4.905, 9.871], [5.877, 9.297, 12.052], [7.524, 7.031, 5.932], [6.028, 5.537, 12.07], [10.37, 1.404, 9.323], [2.306, 0.413, 6.558], [2.157, 1.496, 10.669], [7.704, 5.474, 6.27], [7.001, 9.549, 9.114], [0.225, 5.644, 6.063], [2.143, 3.384, 6.328], [7.676, 8.526, 6.494], [5.615, 3.677, 8.109], [6.231, 4.824, 5.863], [2.024, 1.841, 5.824], [4.868, 6.68, 9.982], [8.628, 1.854, 11.187], [0.423, 7.21, 5.607], [0.58, 5.734, 7.657], [1.295, 9.807, 5.892], [1.266, 4.502, 5.498], [0.193, 8.676, 6.332], [4.854, 6.544, 11.592], [7.463, 5.04, 11.498], [8.768, 1.46, 9.611], [8.218, 4.172, 12.591], [3.629, 10.338, 13.586], [2.59, 9.142, 13.54], [1.966, 2.009, 12.189], [9.088, 6.849, 23.667], [0.327, 5.583, 21.783], [7.338, 9.602, 25.44], [5.591, 8.313, 25.061], [9.346, 0.501, 20.041], [2.093, 4.329, 23.477], [0.307, 4.458, 16.915], [3.842, 1.919, 25.499], [8.285, 3.084, 20.031], [6.145, 5.532, 15.824], [2.992, 3.537, 17.022], [9.095, 3.07, 25.065], [0.34, 0.485, 23.966], [5.596, 4.321, 23.48], [0.344, 1.919, 25.494], [1.866, 5.34, 19.662], [0.417, 0.189, 21.904], [1.579, 8.911, 16.521], [9.089, 8.314, 25.059], [9.086, 9.486, 21.354], [3.836, 9.603, 25.435], [7.34, 7.161, 25.487], [2.624, 2.54, 20.468], [7.274, 0.113, 21.674], [3.897, 8.165, 21.637], [7.529, 5.675, 21.683], [7.34, 5.73, 23.96], [0.662, 1.491, 20.228], [2.026, 0.035, 19.799], [3.854, 6.226, 18.238], [5.582, 9.311, 21.385], [0.668, 7.13, 17.856], [2.093, 9.28, 21.403], [3.837, 7.163, 25.486], [3.84, 4.358, 25.432], [1.981, 4.205, 21.357], [9.356, 3.802, 18.045], [0.336, 9.604, 25.431], [3.839, 5.732, 23.96], [0.304, 6.885, 19.957], [0.233, 8.222, 21.518], [7.344, 1.917, 25.502], [3.841, 0.485, 23.973], [0.342, 4.36, 25.428], [3.966, 1.024, 19.772], [5.594, 9.572, 23.482], [2.091, 6.851, 23.663], [5.595, 3.067, 25.067], [2.093, 1.599, 23.678], [5.029, 9.8, 19.571], [5.59, 6.845, 23.67], [2.111, 7.871, 19.921], [2.088, 9.575, 23.477], [9.092, 4.324, 23.477], [2.093, 3.071, 25.063], [5.593, 1.596, 23.685], [3.703, 6.668, 20.197], [8.165, 4.309, 15.172], [9.091, 1.6, 23.681], [7.342, 0.482, 23.974], [0.22, 3.04, 21.459], [7.321, 8.052, 21.459], [5.717, 1.961, 19.568], [2.089, 8.315, 25.056], [3.623, 5.359, 21.707], [7.587, 1.272, 19.257], [0.339, 5.734, 23.955], [7.345, 4.358, 25.435], [9.084, 9.574, 23.48], [9.123, 4.334, 21.318], [2.039, 5.33, 17.358], [0.341, 7.164, 25.482], [6.896, 6.775, 21.113], [5.825, 4.452, 18.523], [8.581, 6.191, 11.16], [0.83, 7.547, 14.152], [5.121, 2.626, 16.635], [3.458, 1.34, 17.798], [7.15, 9.636, 12.988], [1.216, 1.014, 16.463], [0.233, 2.274, 18.487], [0.608, 8.392, 17.288], [9.576, 5.256, 19.557], [7.942, 5.119, 17.331], [6.284, 2.823, 13.941], [7.373, 5.057, 16.071], [4.109, 8.068, 16.309], [8.935, 8.216, 13.769], [4.312, 4.207, 14.596], [8.932, 9.148, 18.37], [7.807, 9.906, 18.25], [8.048, 2.221, 17.593], [8.522, 9.285, 13.161], [9.931, 9.19, 17.392], [5.816, 6.676, 20.291], [2.568, 6.108, 15.662], [3.907, 0.25, 21.783], [6.684, 0.823, 15.609], [3.9, 2.484, 17.153]]}, "structure_after_r2SCAN": {"cell_angstrom": [10.5, 10.5, 31.0], "elements": "O O Si O Si O O O O O Si Si O O O O O O O Si O O Si O O O O O Si O O O O Si O Si O Si O O Si O O O Si O O O Si O Si Si Si Si Si O O O O O O O O O Si Si Si Si O Si O Si O O O Hf O O O O O O O Hf Hf O O O O O Hf Hf O O O O O O Hf Hf O O Hf O Hf O O Hf Hf O Hf Hf O O Hf O Hf O O Hf O O O O O O Hf O Hf O O Hf O O O Hf O Hf Hf O O Hf Hf O B Ba O Ba O O O Ba O B O O O B Ba O Ba B O O B O O O O Ba B", "tags": "111011001000011111000100110010101011101010011011010000000011000001111111212212121112222111212211112111111221122112221222212122221122111211222112111111111111111111111111111", "positions_angstrom": [[0.329, 1.931, 12.586], [10.207, 4.614, 9.753], [1.286, 0.675, 9.549], [2.556, 7.418, 8.968], [9.301, 1.393, 12.586], [8.817, 8.269, 19.376], [2.048, 0.667, 8.141], [3.734, 3.728, 6.208], [1.301, 9.631, 10.071], [0.396, 8.59, 7.924], [4.088, 7.032, 8.618], [5.14, 9.681, 7.089], [4.251, 5.845, 7.53], [2.36, 3.568, 12.229], [9.326, 10.295, 12.778], [2.767, 1.299, 13.344], [0.202, 7.277, 10.122], [0.702, 5.589, 11.942], [7.866, 5.01, 7.818], [4.957, 4.532, 6.892], [5.914, 10.472, 8.29], [8.279, 10.441, 9.465], [1.022, 4.642, 8.781], [4.654, 8.32, 7.828], [4.274, 10.142, 14.843], [6.308, 9.068, 10.478], [7.579, 8.41, 8.119], [7.849, 2.363, 8.558], [7.573, 3.35, 13.908], [9.134, 9.117, 6.047], [8.612, 2.038, 13.918], [1.551, 3.405, 7.869], [7.108, 4.224, 10.178], [1.189, 8.236, 9.272], [4.564, 10.353, 12.188], [10.1, 5.93, 10.746], [5.104, 7.88, 12.401], [7.139, 3.821, 8.638], [3.384, 5.91, 12.041], [9.204, 5.132, 5.676], [2.167, 4.987, 11.497], [6.347, 9.361, 6.013], [3.873, 10.435, 6.416], [2.22, 4.899, 9.871], [5.772, 9.317, 12.001], [7.524, 7.031, 5.932], [6.014, 5.547, 12.054], [10.349, 1.395, 9.3], [2.306, 0.413, 6.558], [2.096, 1.51, 10.67], [7.704, 5.474, 6.27], [7.001, 9.549, 9.114], [0.225, 5.644, 6.063], [2.143, 3.384, 6.328], [7.676, 8.526, 6.494], [5.615, 3.677, 8.109], [6.231, 4.824, 5.863], [2.024, 1.841, 5.824], [4.858, 6.666, 9.978], [8.593, 1.857, 11.186], [0.423, 7.21, 5.607], [0.58, 5.734, 7.657], [1.295, 9.807, 5.892], [1.266, 4.502, 5.498], [0.193, 8.676, 6.332], [4.832, 6.534, 11.592], [7.445, 5.039, 11.506], [8.755, 1.459, 9.618], [8.151, 4.177, 12.633], [3.468, 10.253, 13.462], [2.344, 9.15, 13.305], [1.886, 1.996, 12.196], [8.646, 6.741, 23.587], [-0.104, 5.49, 21.7], [6.896, 9.494, 25.36], [5.149, 8.205, 24.981], [8.894, 0.418, 20.0], [1.65, 4.222, 23.397], [-0.051, 4.336, 16.868], [3.4, 1.811, 25.419], [7.842, 2.983, 19.982], [5.8, 5.518, 15.759], [2.705, 3.494, 17.011], [8.652, 2.963, 24.985], [-0.102, 0.378, 23.886], [5.154, 4.213, 23.4], [-0.098, 1.812, 25.414], [1.46, 5.245, 19.577], [-0.006, 0.081, 21.82], [1.263, 8.783, 16.419], [8.647, 8.206, 24.979], [8.648, 9.377, 21.278], [3.393, 9.496, 25.355], [6.897, 7.054, 25.407], [2.192, 2.444, 20.399], [6.827, 0.013, 21.592], [3.466, 8.071, 21.549], [7.095, 5.575, 21.592], [6.898, 5.622, 23.881], [0.23, 1.392, 20.177], [1.599, -0.06, 19.711], [3.461, 6.154, 18.165], [5.155, 9.212, 21.31], [0.296, 7.033, 17.761], [1.658, 9.183, 21.324], [3.395, 7.056, 25.407], [3.398, 4.251, 25.352], [1.548, 4.112, 21.28], [8.963, 3.723, 17.976], [-0.107, 9.497, 25.351], [3.396, 5.625, 23.881], [-0.122, 6.795, 19.87], [-0.212, 8.119, 21.434], [6.902, 1.809, 25.422], [3.398, 0.378, 23.893], [-0.1, 4.252, 25.348], [3.542, 0.94, 19.708], [5.152, 9.464, 23.402], [1.648, 6.744, 23.583], [5.152, 2.96, 24.987], [1.651, 1.492, 23.598], [4.662, 9.742, 19.487], [5.148, 6.738, 23.59], [1.679, 7.772, 19.855], [1.645, 9.468, 23.397], [8.65, 4.217, 23.397], [1.651, 2.963, 24.983], [5.151, 1.488, 23.605], [3.274, 6.571, 20.134], [7.846, 4.271, 15.201], [8.648, 1.492, 23.601], [6.899, 0.375, 23.894], [-0.211, 2.948, 21.38], [6.908, 7.952, 21.364], [5.273, 1.908, 19.532], [1.647, 8.208, 24.976], [3.193, 5.258, 21.635], [7.152, 1.194, 19.205], [-0.103, 5.627, 23.875], [6.902, 4.25, 25.355], [8.642, 9.467, 23.4], [8.697, 4.235, 21.252], [1.68, 5.251, 17.275], [-0.102, 7.056, 25.403], [6.471, 6.678, 21.031], [5.417, 4.335, 18.499], [8.573, 6.176, 11.155], [0.621, 7.554, 14.069], [4.75, 2.453, 16.511], [3.051, 1.253, 17.722], [7.018, 9.759, 12.926], [0.803, 0.885, 16.482], [-0.222, 2.146, 18.427], [0.281, 8.295, 17.199], [9.18, 5.139, 19.485], [7.529, 5.081, 17.336], [6.114, 2.774, 13.822], [7.014, 5.029, 16.061], [3.926, 7.884, 16.226], [8.686, 8.209, 13.719], [4.05, 4.071, 14.566], [8.587, 9.089, 18.268], [7.473, 9.856, 18.106], [7.596, 2.175, 17.546], [8.358, 9.322, 13.148], [9.641, 9.148, 17.336], [5.383, 6.585, 20.218], [2.245, 5.989, 15.565], [3.47, 0.146, 21.692], [6.44, 0.74, 15.553], [3.539, 2.376, 17.077]]}, "run_times": ["melt and quench of 2 cells with the learned potential PET-MAD, 64 runs (171 atoms): 2,115 to 7,243 s each on 4 vCPUs (AMD EPYC, Intel Xeon).", "r²SCAN relaxation, 126 runs (171 atoms): 145 to 894 s each on 16 vCPUs (AMD EPYC, Intel Xeon).", "HSE06 single point, 4 runs (171 atoms): 556 to 896 s each on 16 vCPUs (AMD EPYC, Intel Xeon)."]}